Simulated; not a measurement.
{"formula": "La3MoO6", "space_group": "R-3", "property": "phonon spectrum", "method": {"name": "harmonic phonons by finite displacements in r²SCAN+U", "program": "The DFT code for the forces and phonopy 4.13 for the interpolation, with our own scripts for the force constants and sums", "known_error": "In our tests of r²SCAN on magnetic insulators, mostly with a U, the highest optical frequency at Γ, without any longitudinal shift, was typically 1% from the measured one and at worst 35% (17 crystals), and the entropy, which lacks the spins' part, up to 22% too low (4)."}, "notes": ["The force constants are from frozen waves at 8 distinct wavevectors, on a superlattice that is at least 13 Å across.", "Its magnetic state has less symmetry than its space group, as has any distortion that comes with it, which can split modes, and where it makes two kinds of one named point, the softer is listed.", "The LO–TO splitting is from Born charges and ε∞ found by perturbation theory with PBEsol+U, on the crystal as relaxed in PBEsol+U, with a U of 4.38 eV on Mo, so the longitudinal modes and the highest frequency are less sure than the rest.", "The optical frequencies at Γ are without the shift of the longitudinal modes.", "The sums over the modes are given whether or not the crystal survives to each temperature, and leave out anharmonicity, thermal expansion and the spins' part.", "An instability between the calculated wavevectors could be missed, as could a weak one to a uniform strain.", "The Debye temperature is that of a Debye spectrum with the same mean frequency, and can lie far from the usual one, which rests on the sound waves.", "The dispersion's lines are in the reciprocal axes of the conventional cell, and run from Γ up to the wave that doubles the primitive cell. A point with * is interpolated, which is least sure for the lowest branches, and can make a real mode imaginary. At ζ = 0 the longitudinal modes have their shift for that direction. The moments make some equivalent directions unlike. Each line is only one of those, and its indices don't say which.", "Wavevectors q are in the reciprocal axes of the conventional cell.", "The remaining notes are on the crystal's structure and ground state.", "The gap in r²SCAN+U may be too narrow, but a U on Mo or W can also open a gap in a crystal that is really a metal.", "r²SCAN+U can choose the wrong magnetic order, or give one to a crystal that really has none."], "caution": "The crystal's structure or ground state is in some doubt; see the notes after the results.", "values": {"has_imaginary_modes": false, "highest_frequency_cm-1": 589, "optical_frequencies_at_gamma_cm-1": [81, 81, 90, 96, 117, 117, 124, 132, 132, 139, 146, 146, 166, 185, 191, 191, 205, 205, 206, 206, 206, 220, 220, 250, 262, 262, 285, 287, 287, 297, 300, 303, 304, 314, 316, 316, 317, 326, 326, 330, 349, 359, 359, 379, 379, 390, 401, 401, 437, 437, 458, 507, 507, 517, 517, 545, 565], "highest_longitudinal_frequency_at_gamma_cm-1": 566, "frequencies_at_zone_boundary_cm-1": {"q = (1/2, 0, 1/2)": [49, 57, 61, 72, 96, 99, 101, 109, 118, 123, 125, 130, 130, 135, 154, 160, 171, 186, 194, 197, 201, 207, 210, 216, 217, 221, 240, 269, 270, 275, 277, 282, 288, 301, 306, 309, 311, 318, 320, 320, 322, 331, 355, 358, 364, 376, 378, 383, 408, 412, 419, 434, 461, 486, 502, 514, 537, 540, 567, 578], "q = (0, 0, 3/2)": [63, 63, 78, 78, 92, 104, 110, 110, 113, 122, 122, 133, 137, 137, 154, 171, 171, 183, 192, 194, 194, 197, 204, 204, 212, 212, 247, 247, 247, 273, 273, 280, 280, 283, 284, 296, 315, 315, 315, 330, 330, 346, 364, 372, 372, 379, 385, 385, 408, 408, 426, 426, 454, 497, 528, 528, 528, 528, 568, 589], "q = (0, 1/2, 1)": [65, 67, 82, 85, 85, 93, 95, 96, 110, 116, 129, 136, 150, 152, 157, 160, 171, 178, 184, 188, 192, 198, 208, 208, 217, 224, 252, 254, 261, 265, 276, 276, 288, 293, 294, 304, 309, 318, 323, 324, 330, 332, 362, 372, 374, 378, 387, 390, 403, 405, 406, 424, 472, 492, 510, 513, 528, 549, 564, 586]}, "dispersion_cm-1": {"(ζ, 0, 0)": {"ζ = 0": [0, 0, 0, 81, 82, 90, 96, 117, 117, 124, 132, 132, 139, 146, 146, 166, 185, 191, 197, 205, 205, 206, 207, 220, 220, 221, 250, 262, 262, 285, 287, 287, 297, 300, 303, 309, 314, 316, 317, 326, 326, 330, 344, 349, 359, 379, 379, 383, 390, 401, 437, 437, 458, 497, 507, 517, 517, 545, 565, 566], "ζ = 3/4*": [60, 67, 74, 78, 87, 99, 102, 107, 114, 120, 129, 132, 139, 141, 149, 162, 174, 178, 190, 195, 200, 201, 209, 212, 216, 219, 246, 252, 256, 269, 280, 281, 284, 291, 294, 303, 312, 319, 320, 326, 330, 339, 360, 366, 373, 378, 381, 390, 401, 405, 421, 429, 455, 502, 510, 519, 521, 546, 565, 584], "ζ = 3/2": [65, 67, 82, 85, 85, 93, 95, 96, 110, 116, 129, 136, 150, 152, 157, 160, 171, 178, 184, 188, 192, 198, 208, 208, 217, 224, 252, 254, 261, 265, 276, 276, 288, 293, 294, 304, 309, 318, 323, 324, 330, 332, 362, 372, 374, 378, 387, 390, 403, 405, 406, 424, 472, 492, 510, 513, 528, 549, 564, 586]}, "(ζ, ζ, 0)": {"ζ = 0": [0, 0, 0, 81, 82, 90, 96, 117, 117, 124, 132, 132, 139, 146, 146, 166, 185, 191, 197, 205, 205, 206, 207, 220, 220, 221, 250, 262, 262, 285, 287, 287, 297, 300, 303, 309, 314, 316, 317, 326, 326, 330, 344, 349, 359, 379, 379, 383, 390, 401, 437, 437, 458, 497, 507, 517, 517, 545, 565, 566], "ζ = 1/3*": [51, 63, 74, 84, 87, 91, 100, 107, 112, 120, 125, 126, 141, 146, 155, 165, 177, 177, 185, 196, 198, 203, 210, 212, 216, 219, 246, 257, 266, 270, 277, 282, 285, 295, 299, 305, 310, 320, 321, 322, 331, 332, 359, 365, 369, 377, 383, 386, 399, 410, 420, 423, 476, 488, 502, 514, 526, 551, 566, 582], "ζ = 1/2": [65, 67, 82, 85, 85, 93, 95, 96, 110, 116, 129, 136, 150, 152, 157, 160, 171, 178, 184, 188, 192, 198, 208, 208, 217, 224, 252, 254, 261, 265, 276, 276, 288, 293, 294, 304, 309, 318, 323, 324, 330, 332, 362, 372, 374, 378, 387, 390, 403, 405, 406, 424, 472, 492, 510, 513, 528, 549, 564, 586]}, "(0, 0, ζ)": {"ζ = 0": [0, 0, 0, 81, 81, 90, 96, 117, 117, 124, 132, 132, 142, 146, 146, 175, 185, 191, 191, 205, 205, 206, 206, 218, 220, 220, 250, 262, 262, 287, 287, 292, 297, 301, 303, 304, 314, 316, 316, 317, 326, 326, 348, 359, 359, 379, 379, 390, 401, 401, 420, 437, 437, 507, 507, 517, 517, 545, 556, 565], "ζ = 3/4*": [49, 49, 84, 86, 86, 92, 109, 109, 111, 121, 121, 124, 140, 140, 142, 176, 181, 181, 192, 195, 195, 207, 211, 211, 221, 221, 245, 255, 255, 280, 280, 280, 293, 293, 294, 305, 316, 318, 318, 328, 328, 334, 357, 366, 366, 386, 386, 386, 402, 402, 430, 430, 435, 509, 509, 517, 532, 532, 559, 581], "ζ = 3/2": [63, 63, 78, 78, 92, 104, 110, 110, 113, 122, 122, 133, 137, 137, 154, 171, 171, 183, 192, 194, 194, 197, 204, 204, 212, 212, 247, 247, 247, 273, 273, 280, 280, 283, 284, 296, 315, 315, 315, 330, 330, 346, 364, 372, 372, 379, 385, 385, 408, 408, 426, 426, 454, 497, 528, 528, 528, 528, 568, 589]}}, "density_of_states": {"bin_width_cm-1": 40, "percent_of_modes": [1, 5, 11, 9, 9, 9, 8, 13, 7, 9, 6, 2, 5, 4, 3]}, "mean_frequency_cm-1": 276, "mean_frequency_by_element_cm-1": {"La": 142, "Mo": 210, "O": 354}, "debye_temperature_of_the_mean_frequency_K": 529, "widest_gap_cm-1": 16, "branch_groups": [{"branches": 26, "range_cm-1": [0, 224], "kinetic_energy_percent": {"La": 66, "Mo": 17, "O": 17}}, {"branches": 34, "range_cm-1": [240, 589], "kinetic_energy_percent": {"O": 93}}], "zero_point_energy_meV_per_atom": 51.3, "vibrational_free_energy_meV_per_atom": {"50 K": 51, "100 K": 49, "200 K": 37, "298 K": 17, "600 K": -85, "1000 K": -278}, "vibrational_entropy_J_per_K_mol_atoms": {"50 K": 1.8, "100 K": 6.4, "200 K": 16.1, "298 K": 23.9, "600 K": 39.8, "1000 K": 52.2}, "isochoric_heat_capacity_J_per_K_mol_atoms": {"50 K": 3.8, "100 K": 10.0, "200 K": 17.8, "298 K": 21.1, "600 K": 23.9, "1000 K": 24.5}, "isochoric_specific_heat_at_298_K_J_per_g_K": 0.346, "mean_on_site_force_constant_N_per_m": {"La": 205, "Mo": 303, "O": 130}, "rms_displacement_along_one_axis_at_298_K_Å": {"La": 0.074, "Mo": 0.066, "O": 0.09}, "rms_displacement_along_one_axis_at_0_K_Å": {"La": 0.033, "Mo": 0.033, "O": 0.059}, "rms_displacement_by_axis_at_298_K_Å": {"La": {"c": 0.082, "perpendicular to c": 0.07}, "Mo": {"c": 0.071, "perpendicular to c": 0.063}, "O": {"c": 0.098, "perpendicular to c": 0.086}}}, "structure": {"cell": {"a": 10.1, "c": 11.221}, "sites": [["La", "18f", 0.0417, 0.2668, 0.2], ["Mo", "3a", 0, 0, 0], ["Mo", "3b", 0, 0, 0.5], ["O", "18f", 0.0279, 0.1851, 0.888], ["O", "18f", 0.0325, 0.2049, 0.405]], "relaxed_in": "r²SCAN+U (U = 2.7 eV on Mo)", "starting_structure": "a calculated one from the Alexandria database"}, "ground_state": {"method": "r²SCAN+U", "program": "dft", "energy_above_hull_meV_per_atom": 45, "magnetic_order": "antiferromagnetic", "kind_of_order_is_decided_in_this_method": false}, "notes_on_the_results": {"notes": ["The zone's boundary is listed only where a wave doubles the cell. The softest mode there has 76% of its kinetic energy on La, 12% on O and 11% on Mo.", "The forces are those of its calculated antiferromagnetic order at 0 K.", "The remaining notes are on the crystal's structure and ground state.", "The magnetic order is undecided, since the lowest states are too close to rank with confidence."]}, "run_times": {"this_property": ["r²SCAN+U single point, 286 runs (spin-polarised): from 38 s to 4.0 min (both of those: 40 atoms, 32 k-points) on 16 vCPUs, summing to 6.9 h.", "PBEsol+U single point, 2 runs (40 atoms, spin-polarised): 17 s (18 k-points) and 31 s (60 k-points) on 16 vCPUs (AMD EPYC).", "PBEsol+U relaxation (40 atoms, 18 k-points, spin-polarised, 6 steps): 31 s on 16 vCPUs (AMD EPYC).", "PBEsol+U single point with band energies, 2 runs (40 atoms, 60 k-points, spin-polarised): 54 s (bands at 14 k-points) and 2.2 min (bands at 80 k-points) on 16 vCPUs (AMD EPYC).", "PBEsol+U DFPT permittivity and Born charges with their ground state (40 atoms, 24 k-points, 96-point k-mesh for the field's response in a reduced basis, spin-polarised): 13 min on 32 vCPUs (AMD EPYC).", "phonopy, phonon spectrum and thermal properties from given force constants (20 atoms): 8 s on 4 vCPUs (AMD EPYC).", "phonopy, phonon density of states from given force constants (20 atoms): 4 s on 4 vCPUs (AMD EPYC).", "phonopy, phonon dispersion from given force constants (20 atoms): 2 s on 4 vCPUs (AMD EPYC).", "Together these used 118 vCPU-hours."]}}